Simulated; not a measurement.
{"formula": "C27H26O5S", "space_group": "P1", "property": "Bader charges", "method": {"name": "r²SCAN+rVV10, with Bader's analysis of the density", "program": "our DFT code", "known_error": "In our tests on over 100 crystals, our DFT code's and VASP's mean charges of an element differed by 0.01 e in the median, and by about 0.3 e at most, in perchlorates, where our DFT code's match a calculation with all the electrons."}, "notes": ["Sites are numbered by element in the order of the structure's list, and are given only where an element's atoms differ by 0.05 e or more.", "A Bader charge is not an oxidation state: in a salt it's usually smaller, and in an alloy it also counts how the atoms share the space.", "Our own script averages the atoms' charges, and gives any maximum of the density on a bond between two like atoms of a non-metal or metalloid to those atoms.", "The remaining notes are on the crystal's structure and ground state.", "In a crystal of molecules, the gap in r²SCAN+rVV10 was typically 35 to 45% narrower than by G₀W₀ in our tests."], "structure": {"cell": {"a": 4.585, "b": 11.165, "c": 11.859, "alpha": 115.06, "beta": 97.26, "gamma": 94.35}, "sites": [["C", "1a", 0, 0, 0], ["C", "1a", 0.0027, 0.6053, 0.6748], ["C", "1a", 0.0086, 0.8338, 0.6791], ["C", "1a", 0.0381, 0.3871, 0.6451], ["C", "1a", 0.1151, 0.238, 0.2205], ["C", "1a", 0.1742, 0.7438, 0.7243], ["C", "1a", 0.2003, 0.1053, 0.0091], ["C", "1a", 0.2236, 0.6633, 0.1106], ["C", "1a", 0.2445, 0.3027, 0.6757], ["C", "1a", 0.2572, 0.224, 0.1193], ["C", "1a", 0.3158, 0.1871, 0.5829], ["C", "1a", 0.3395, 0.5655, 0.139], ["C", "1a", 0.3671, 0.3435, 0.8022], ["C", "1a", 0.3572, 0.7959, 0.1814], ["C", "1a", 0.512, 0.1139, 0.6169], ["C", "1a", 0.5607, 0.2696, 0.8357], ["C", "1a", 0.5832, 0.5979, 0.2342], ["C", "1a", 0.5992, 0.8296, 0.2776], ["C", "1a", 0.635, 0.1546, 0.7429], ["C", "1a", 0.713, 0.7307, 0.3049], ["C", "1a", 0.7397, 0.4105, 0.4823], ["C", "1a", 0.8065, 0.7654, 0.5494], ["C", "1a", 0.8578, 0.014, 0.1007], ["C", "1a", 0.8877, 0.5538, 0.5341], ["C", "1a", 0.9162, 0.1327, 0.2115], ["C", "1a", 0.9404, 0.871, 0.8821], ["C", "1a", 0.9676, 0.6272, 0.005], ["H", "1a", 0.0441, 0.6388, 0.926], ["H", "1a", 0.073, 0.5595, 0.4852], ["H", "1a", 0.161, 0.3305, 0.3068], ["H", "1a", 0.1671, 0.9142, 0.6819], ["H", "1a", 0.2198, 0.1551, 0.4846], ["H", "1a", 0.2356, 0.4622, 0.0855], ["H", "1a", 0.3138, 0.0933, 0.9309], ["H", "1a", 0.2682, 0.8737, 0.1615], ["H", "1a", 0.3125, 0.4343, 0.8739], ["H", "1a", 0.3952, 0.7364, 0.6996], ["H", "1a", 0.418, 0.3047, 0.1273], ["H", "1a", 0.5695, 0.0249, 0.5439], ["H", "1a", 0.5391, 0.4067, 0.523], ["H", "1a", 0.6564, 0.3018, 0.9344], ["H", "1a", 0.621, 0.8212, 0.55], ["H", "1a", 0.6738, 0.5211, 0.2551], ["H", "1a", 0.6799, 0.3642, 0.3795], ["H", "1a", 0.7011, 0.9329, 0.3325], ["H", "1a", 0.7002, 0.9316, 0.0917], ["H", "1a", 0.7867, 0.0973, 0.7693], ["H", "1a", 0.7748, 0.7999, 0.8901], ["H", "1a", 0.8064, 0.1436, 0.2904], ["H", "1a", 0.8089, 0.6062, 0.7214], ["H", "1a", 0.7976, 0.692, 0.0349], ["H", "1a", 0.8393, 0.3913, 0.6896], ["H", "1a", 0.8642, 0.5242, 0.9707], ["O", "1a", 0.1939, 0.5195, 0.6959], ["O", "1a", 0.2087, 0.8174, 0.8582], ["O", "1a", 0.6751, 0.6344, 0.5184], ["O", "1a", 0.8273, 0.8897, 0.7732], ["O", "1a", 0.9469, 0.3353, 0.5134], ["S", "1a", 0.0159, 0.7754, 0.4303]], "relaxed_in": "r²SCAN+rVV10", "starting_structure": "a measured one from the Crystallography Open Database"}, "values": {"mean_charges_e": {"C": 0.15, "H": 0.05, "O": -1.11, "S": 0.02}, "charges_of_unlike_sites_e": {"C1": -0.01, "C2": 0.49, "C3": 0.48, "C4": 1.0, "C5": -0.05, "C6": 0.49, "C7": -0.03, "C8": 0.0, "C9": -0.02, "C10": -0.04, "C11": -0.03, "C12": -0.04, "C13": -0.04, "C14": -0.05, "C15": -0.04, "C16": -0.05, "C17": -0.01, "C18": -0.03, "C19": -0.04, "C20": -0.14, "C21": 0.49, "C22": 0.46, "C23": -0.04, "C24": 0.49, "C25": -0.04, "C26": 0.98, "C27": -0.03, "H1": 0.05, "H2": 0.05, "H3": 0.05, "H4": 0.05, "H5": 0.07, "H6": 0.04, "H7": 0.07, "H8": 0.05, "H9": 0.06, "H10": 0.1, "H11": 0.03, "H12": 0.04, "H13": 0.06, "H14": 0.03, "H15": 0.08, "H16": 0.05, "H17": 0.04, "H18": 0.05, "H19": 0.06, "H20": 0.08, "H21": 0.05, "H22": 0.06, "H23": 0.04, "H24": 0.03, "H25": 0.05, "H26": 0.02}, "mean_basin_volumes_Å3": {"C": 9.7, "H": 6.6, "O": 13.5, "S": 25.9}}, "ground_state": {"method": "r²SCAN+rVV10", "program": "our DFT code", "energy_above_hull_meV_per_atom": 208, "magnetic_order": "none"}, "notes_on_the_results": {"notes": ["The basins leave out 2% of the cell, where the density is under 0.001 electrons per bohr³."]}, "run_times": {"this_property": ["Our DFT code, r²SCAN+rVV10 single point with Bader charges (59 atoms, 72 k-points): 45 s on 16 vCPUs (AMD EPYC)."]}}